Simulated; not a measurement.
{"formula": "MgPd9Bi2", "space_group": "P4/mmm", "property": "optical response and colour of a metal", "method": {"name": "r²SCAN", "program": "dft", "known_error": "In our tests on 21 metals, its reflectance near 633 nm missed the measured one by 4 percentage points in the median, but by 19 to 28 in copper, TiN and AuAl₂, and in an earlier test by 38 in VN."}, "notes": ["The spectrum is that of independent particles, without local fields or spin–orbit coupling. The free electrons' damping isn't calculated, but taken as 0.1 eV. The transitions between bands are smeared by 0.1 eV, and their lifetimes, which would smooth peaks and dips, are left out.", "A reflectance is a flat surface's at normal incidence, and the colour is that of its mirror reflection in daylight. They and ε are means over polarisations. The film is free-standing and has that mean ε, and the sunlight is AM1.5G. The sphere is far smaller than the wavelength, and a value for a range is a mean over photon energy.", "The lowest plasmon is taken as the first energy at which ε₁ rises through zero with an ε₂ under 2, or under 5 if that zero is sharp."], "values": {"unscreened_plasma_energy_of_free_electrons_eV": 2.28, "least_unscreened_plasma_energy_over_polarisations_eV": 2.23, "polarisation_of_plasmon_and_onset": "none, as they are those of the mean ε", "lowest_plasmon_eV": null, "interband_onset_eV": null, "reflectance_percent": {"450 nm": 65, "550 nm": 66, "633 nm": 64, "650 nm": 64}, "permittivity_at_633_nm": {"ε1": -3.1, "ε2": 36}, "interband_ε2": {"0.5 eV": 44, "0.75 eV": 59, "1 eV": 56, "1.25 eV": 42, "1.5 eV": 41, "2 eV": 36, "3 eV": 12, "5 eV": 6.0}, "plasmonic_quality_−ε1/ε2_at_633_nm": 0.09, "colour_CIELAB": {"L*": 85, "a*": -2, "b*": 1, "C*": 2}, "sunlight_absorbed_by_an_opaque_piece_percent": 36, "daylight_through_a_10_nm_film_percent": 13, "width_of_hyperbolic_range_eV": 0.0, "absorption_of_a_small_sphere_in_water_um2_per_um3": {"400 to 700 nm": 12, "700 to 1350 nm": 3.2}, "mean_interband_ε2_from_800_to_2500_nm": 49}, "structure": {"cell": {"a": 4.046, "c": 12.112}, "sites": [["Mg", "1a", 0, 0, 0], ["Pd", "1c", 0.5, 0.5, 0], ["Pd", "2e", 0, 0.5, 0.5], ["Pd", "2h", 0.5, 0.5, 0.3343], ["Pd", "4i", 0, 0.5, 0.1584], ["Bi", "2g", 0, 0, 0.322]], "relaxed_in": "r²SCAN", "starting_structure": "a calculated one from the Alexandria database"}, "ground_state": {"method": "r²SCAN", "program": "dft", "energy_above_hull_meV_per_atom": 0, "magnetic_order": "none"}, "notes_on_the_results": {"notes": ["The free electrons' plasma energy is 2.28 eV (2.2 across c and 2.4 along c). The mean ε₁ first rises through zero at 0.24 eV, but with an ε₂ of 85 that is too damped to count as a plasmon. The mean ε has no plasmon up to 24 eV.", "Up to 8 eV, the mean ε₂ of the transitions between bands has a local peak of 63 at 0.8 eV. It is already over 1 at 0.3 eV, the lowest energy that is looked at, so no onset is given.", "At 633 nm, by axis, ε is −5.3 + 36i across c and 1.2 + 38i along c. Depending on the polarisation, it reflects 65% across c and 63% along c, a contrast of 2 points.", "The absorption of a small sphere of it in water has no strong, clear peak between 0.5 and 5 eV, but rises to 76 μm² per μm³ by 5 eV. The sphere's plasmon needs ε₁ near −3.5 and a small ε₂.", "From 7.38 eV to 7.66 eV, ε₁ is negative for one polarisation and positive for another, and that is the widest of several such stretches. But to count as hyperbolic it has to be larger in size than ε₂ in both, and no such range is 0.05 eV wide. Within that stretch it comes nearest at 7.50 eV, where ε is −0.15 + 3.2i across c and 0.15 + 3.0i along c."]}, "run_times": {"this_property": ["r²SCAN single point with independent-particle optics (12 atoms, 288 k-points, 208 bands, k·p interpolation between the k-points): 3.3 min on 4 vCPUs (AMD EPYC)."]}}